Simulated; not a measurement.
{"formula": "Zn4GaAl7", "space_group": "P-3m1", "property": "plasma frequency and Fermi velocity", "method": {"name": "r²SCAN", "program": "The DFT code and BoltzTraP2 26.3.1", "known_error": "In our tests on 28 metals, its plasma frequencies missed the measured ones by 13% in the median and were mostly too high, most of all in the magnets Fe and FeSn, at 1.7 and 2.6 times the measured."}, "notes": ["BoltzTraP2 interpolated the bands from 6389 irreducible k-points. The sums over the Fermi surface are at 300 K, without spin–orbit coupling. The plasma frequency is Drude's, unscreened. All electrons are taken to have one mean free path λ, which isn't calculated. Correlations that make electrons heavier are left out."], "structure": {"cell": {"a": 2.83, "c": 26.949}, "sites": [["Zn", "2d", "1/3", "2/3", 0.1681], ["Zn", "2d", "1/3", "2/3", 0.4175], ["Ga", "1a", 0, 0, 0], ["Al", "1b", 0, 0, 0.5], ["Al", "2c", 0, 0, 0.2506], ["Al", "2d", "1/3", "2/3", 0.6647], ["Al", "2d", "1/3", "2/3", 0.9145]], "relaxed_in": "r²SCAN", "starting_structure": "a calculated one from the Alexandria database"}, "values": {"plasma_frequency_eV": 9.81, "rms_fermi_velocity_1e5_m_per_s": 13.1, "resistivity_times_mean_free_path_1e-16_ohm_m2": 7.16, "lowest_plasma_frequency_eV": 9.66, "highest_plasma_frequency_eV": 10.12, "resistivity_times_mean_free_path_along_best_axis_1e-16_ohm_m2": 7.06, "resistivity_times_mean_free_path_along_worst_axis_1e-16_ohm_m2": 7.36}, "ground_state": {"method": "r²SCAN", "program": "dft", "energy_above_hull_meV_per_atom": 41, "magnetic_order": "none"}, "notes_on_the_results": {"notes": ["The plasma frequency is 9.66 eV in the ab plane and 10.12 along c, with a root mean square of 9.81. On their own k-mesh, these sums have 0.33 states per eV and atom at the Fermi level.", "The resistivity times λ is 7.06 × 10⁻¹⁶ Ω m² in the ab plane and 7.36 along c, with a harmonic mean of 7.16."]}, "run_times": {"this_property": ["r²SCAN single point with band energies, 15 runs (12 atoms, 392 k-points): from 7 s (bands at 60 k-points) to 33 s (bands at 1,597 k-points) on 16 vCPUs (AMD EPYC), summing to 4.6 min.", "BoltzTraP2, band interpolation and Boltzmann transport, 5 runs (12 atoms, 12 bands): from 22 s (122 irreducible k-points) to 62 s (2,519 irreducible k-points) on 4 vCPUs (AMD EPYC), summing to 2.8 min.", "BoltzTraP2, band interpolation and Boltzmann transport (12 atoms, 12 bands, 6,389 irreducible k-points): 2.6 min on 32 vCPUs (Intel Xeon).", "Together these used 2.8 vCPU-hours."]}}